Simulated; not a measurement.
{"formula": "Fe2NiPt3", "space_group": "Cmmm", "property": "magnetic moments under pressure", "method": {"name": "r²SCAN, from cells of slightly less and more volume with the shape and atoms relaxed, at 0 K", "program": "dft", "known_error": "In our tests of r²SCAN on three strongly magnetic metals, the net moment's fall with pressure was within 12% of the measured one in two of them, but three times too small in YFe₂, and in 29 crystals whose d ln m/d ln V was 1 or more, another meta-GGA found no magnetic order in half, and typically differed by a factor of two in the rest."}, "notes": ["The values leave out spin–orbit coupling.", "The remaining notes are on the crystal's structure and ground state.", "r²SCAN puts the magnetic metals Cr, Fe and Co too low in energy beside many of their compounds, so one that has been made can seem unstable, most of all where that element is among its competing phases.", "r²SCAN can give a metal moments that are too large, or that the real one lacks, and can choose the wrong order."], "values": {"log_moment_slope_with_log_volume": 0.56, "hydrostatic_bulk_modulus_GPa": 220}, "structure": {"cell": {"a": 3.87, "b": 11.59, "c": 3.659}, "sites": [["Fe", "4i", 0, 0.3365, 0], ["Ni", "2a", 0, 0, 0], ["Pt", "2c", 0.5, 0, 0.5], ["Pt", "4j", 0, 0.1665, 0.5]], "relaxed_in": "r²SCAN", "starting_structure": "a calculated one from the Alexandria database"}, "ground_state": {"method": "r²SCAN", "program": "dft", "energy_above_hull_meV_per_atom": 8, "magnetic_order": "ferromagnetic"}, "notes_on_the_results": {"notes": ["With 2% less and more volume (steps of 0.02 in ln V), and the shape and atoms relaxed, in the same magnetic order, the pressure changes by +4.62 and −4.20 GPa, which is a bulk modulus of 220 GPa. Each 1% of volume changes a by 0.36%, b by 0.37% and c by 0.26%.", "The integral of the spin density's size, which is 1.60 μB per atom, changes by −1.17% when squeezed and by +1.05% when stretched, so d ln m/d ln V is 0.56. The net moment changes by −0.102 and +0.088 μB per formula unit."]}, "run_times": {"this_property": ["r²SCAN relaxation in a fixed cell, 8 runs (6 atoms, 1,080 k-points, spin-polarised): from 15 s (3 steps) to 27 s (4 steps) on 16 vCPUs (AMD EPYC), summing to 2.8 min."]}}